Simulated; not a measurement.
{"formula": "MnAl2Sb2(PO4)6", "space_group": "R-3", "property": "relaxed structure and formation energy", "method": {"name": "r²SCAN+U (U = 1.7 eV on Mn)", "program": "dft", "known_error": "On oxides and halides with a U in our tests, it missed measured formation enthalpies by 0.03 eV per atom and volumes by 1% on average. Its competing phases and elements may have used one too. Put on one zero, their energies agreed within 0.13 meV per atom in nine of ten, but about one magnetic run in fifty ended in another state."}, "notes": ["The values with spin–orbit coupling rest on a further run, with no atom moved and the spins started along c. All the others leave it out.", "The hull is built from a list of measured and predicted phases of these elements, in the same method. Most of those were relaxed by a learned potential and then loosely by DFT, which in a few left the potential's cell as it was.", "The energies of the metals with a U, and of O₂, F₂ and Cl₂, each have a shift that is fitted to measured formation enthalpies.", "A label such as O1 counts that element's sites, in the structure's order.", "Our list of phases has no other structure of this formula, so none was compared.", "The relaxed crystal is itself among the listed phases, one from the Materials Project.", "In our tests on oxides of divalent Mn or Ni, the gap in r²SCAN with a U was mostly too narrow, by up to 1.8 eV.", "r²SCAN+U can choose the wrong magnetic order, or give one to a crystal that really has none."], "caution": "Some of these results are doubtful; see the notes after them.", "values": {"formation_energy_eV_per_atom": -2.468, "energy_above_hull_meV_per_atom": 0, "band_gap_eV": 4.2, "gap_is_direct": false, "least_direct_gap_eV": 4.21, "density_g_per_cm3": 3.61, "volume_Å3_per_atom": 12.11, "magnetic_order": "ferromagnetic", "kind_of_order_is_decided_in_this_method": false, "net_moment_μB_per_formula_unit": 5.0, "formation_energy_with_spin_orbit_eV_per_atom": -2.466, "band_gap_with_spin_orbit_eV": 4.21, "dimensions_of_bonding": 3, "is_polar": false, "nearest_neighbours_Å": {"P–O": 1.49, "Al–O": 1.83, "Sb–O": 1.95, "Mn–O": 2.3}, "neighbours": {"Mn": "6 O at 2.30 Å", "Al": "6 O (3 at 1.83 and 3 at 1.93 Å) [AlO₆ octahedron, angles 81 to 94°]", "Sb": "6 O (3 at 1.95 and 3 at 1.96 Å) [SbO₆ octahedron]", "P": "4 O at 1.49 to 1.56 Å", "O1": "1 P at 1.49 Å and 1 Al at 1.83 Å (P–O–Al 156°)", "O2": "1 P at 1.53 Å, 1 Al at 1.93 Å (P–O–Al 134°) and 1 Mn at 2.30 Å", "O3 and O4": "1 P at 1.55 to 1.56 Å and 1 Sb at 1.95 to 1.96 Å (P–O–Sb 141 to 143°)"}, "shortest_distances_of_other_pairs_Å": {"Mn–Al": 3.06}, "lowest_mixture_of_other_formulas": [{"formula": "SbO(PO4)", "space_group": "C2/c", "share_of_atoms": 0.4, "formation_energy_eV_per_atom": -2.045, "structure_is_from": "the Materials Project"}, {"formula": "AlPO4", "space_group": "P3_221", "share_of_atoms": 0.257, "formation_energy_eV_per_atom": -2.959, "structure_is_from": "the Materials Project"}, {"formula": "AlP3O9", "space_group": "P2_1/c", "share_of_atoms": 0.186, "formation_energy_eV_per_atom": -2.657, "structure_is_from": "the Materials Project"}, {"formula": "Mn2P2O7", "space_group": "C2/m", "share_of_atoms": 0.157, "formation_energy_eV_per_atom": -2.459}], "energy_above_that_mixture_meV_per_atom": -10}, "structure": {"cell": {"a": 8.32, "c": 21.22}, "sites": [["Mn", "3a", 0, 0, 0], ["Al", "6c", 0, 0, 0.1442], ["Sb", "6c", 0, 0, 0.3579], ["P", "18f", 0.0104, 0.2923, 0.7517], ["O", "18f", 0.0067, 0.1901, 0.8098], ["O", "18f", -0.0145, 0.8187, 0.9157], ["O", "18f", 0.069, 0.2222, 0.6926], ["O", "18f", 0.0734, 0.2174, 0.4106]], "relaxed_in": "r²SCAN+U (U = 1.7 eV on Mn)", "before_relaxation": {"source": "a calculated one from the Materials Project", "space_group": "R-3", "cell": {"a": 8.56, "c": 20.91}, "sites": [["Mn", "3a", 0, 0, 0], ["Al", "6c", 0, 0, 0.1444], ["Sb", "6c", 0, 0, 0.3624], ["P", "18f", 0.0102, 0.294, 0.7513], ["O", "18f", 0.0019, 0.1839, 0.8086], ["O", "18f", 0.0189, 0.8397, 0.9177], ["O", "18f", 0.0269, 0.2106, 0.6865], ["O", "18f", 0.0309, 0.1965, 0.4192]]}}, "notes_on_the_results": {"notes": ["DFT reaches this structure both by itself and after a learned potential has taken the relaxation's first steps. No distortion of lower symmetry was looked for, except any that an order of spins or orbitals brings, so the crystal may be unstable against one.", "Through its 6 O, Mn shares faces with 2 Al, and corners with 6 P. Through its 6 O, Al shares a face with 1 Mn, and corners with 6 P. Through its 6 O, Sb shares corners with 6 P. Through its 4 O, P shares corners with 1 Mn, 2 Al and 2 Sb.", "The formation energy is relative to Mn's fitted energy, fcc Al, rhombohedral Sb, black P (measured enthalpies usually start from red P or else from white P, which lies higher) and O₂'s fitted energy.", "The magnetic order is undecided, since the lowest states are too close to rank with confidence. The spins lie 8.3 Å or more apart and hardly couple, so they would be paramagnetic at all but the lowest temperatures.", "Occupations of the d shells' natural orbitals, out of 1 for each spin, with U = 1.7 eV on Mn: Mn, majority 1.00 × 4, 0.99 and minority 0.06 × 2, 0.02, 0.01 × 2.", "The band gap is indirect, from the zone-boundary point k = (0.5, 0, 0.5) to Γ. Both edges of the gap belong to the majority spin. The least direct gap within one spin lies at Γ. Here k is in the reciprocal axes of the conventional cell."]}, "run_times": {"relaxation_and_ground_state": ["The learned potential PET-OMat, first guess at the structure, which DFT may not use (35 atoms): 18 s on 4 vCPUs (AMD EPYC).", "r²SCAN+U single point, 10 runs (spin-polarised): from 7 s (35 atoms, 3×3×3 k-mesh) to 98 s (70 atoms, 64 k-points) on 16 vCPUs (AMD EPYC), summing to 3.9 min.", "r²SCAN+U relaxation, 2 runs (35 atoms, spin-polarised): 18 s (16 k-points, 8 steps) and 21 s (3×3×3 k-mesh, 7 steps) on 16 vCPUs (AMD EPYC).", "r²SCAN+U single point with band energies, 3 runs (35 atoms, spin-polarised): from 12 s (16 k-points, bands at 13 k-points) to 43 s (128 k-points, bands at 25 k-points) on 16 vCPUs (AMD EPYC), summing to 82 s.", "r²SCAN+U+SOC single point with band energies (35 atoms, 16 k-points, bands at 13 k-points): 2.9 min on 16 vCPUs (AMD EPYC).", "Together these used 2.4 vCPU-hours."]}}